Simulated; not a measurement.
{"title": "On AgCl(100), one Ag atom takes 1 CF₃COO in exchange for the surface's halide", "sort": "ligand exchange", "process": "A model of a step in thermal atomic layer etching. Materials and reagents are varied systematically, so this pair needn't be a known or workable etch.", "surface": "AgCl(100). The reacting atom is one of the top Ag atoms, chosen for its low coordination. It starts with 4 Cl as neighbours, of which no Cl is terminal.", "notation": "Each energy is that of its equation's right side less the left, so it's negative where energy is released. What isn't in square brackets is a gas.", "series": [{"series": "On chlorides, heavier halides and chlorinated surfaces, a metal atom takes 1 CF₃COO in exchange for the surface's halide", "what_changes": "the surface", "here": "AgCl(100)"}, {"series": "On AgCl(100), one Ag atom takes 1 of an anionic ligand in exchange for the surface's halide", "what_changes": "the ligand", "here": "CF₃COO"}, {"series": "On chlorides, heavier halides and chlorinated surfaces, a metal atom takes as many CF₃COO as its valence", "what_changes": "the surface", "here": "AgCl(100)"}], "method": {"slab": "The slab was cut from the crystal, at r²SCAN+rVV10's lattice, as a stoichiometric and nonpolar one whose ending the learned potential PET-MAD chose. Both its sides were relaxed in r²SCAN+rVV10 before its lowest atoms were held. As it relaxed, its top layer sheared, which made the Ag–Cl bonds there very uneven. For this record DFT relaxed all but the 24 held atoms of the slab's 96 (Ag₄₈Cl₄₈), in a periodic cell of 14.02 by 14.02 Å at 67° (1.81 nm²) that is 27.5 Å high.", "dft": "Plane-wave PAW DFT in our DFT code, with a cutoff of 570 eV (around which the plane waves fade out), the Γ point alone, Gaussian smearing of 0.02 eV and a dipole correction. Each gas is one molecule in a box, at the same cutoff. Structures were converged on r²SCAN+rVV10's own forces, to 0.03 eV/Å unless a doubt says otherwise, by our optimiser, in which a learned potential only chooses the next point. Each energy is then a single point with a search for lower electronic states, magnetic ones included. The values in HSE06-D3(BJ), rev-vdW-DF2, RPBE and ωB97M-V are such single points on r²SCAN+rVV10's structures, and not those methods' own minima or saddles. RPBE has no dispersion term, so can put a state that dispersion binds, as it does a large adsorbed molecule, far too high.", "search": "Each changed surface was searched with the potential PET-MAD-S 1.6, learned from r²SCAN without spin, with D3(BJ) added, in 144 to 528 relaxations from random starts, short hot dynamics, ligands placed anew and hops of anions. Only forms in which every ligand is whole and bonded to the reacting atom, and no other metal atom has moved by over 1.6 Å, were counted. Those counts include a deeper search, from new starts and with more moves of anions, for the surface without its Ag atom and 1 Cl. The vacancy was also searched without the limit on moves, which gained 0.1 eV at most. Molecules' shapes and spins were searched with the learned potential OrbMol-v2. DFT relaxed the lowest one or few of each, and its own lowest is given. A lower form may exist.", "crystal": "The bulk crystal is AgCl in the space group Fm-3m, relaxed in r²SCAN+rVV10, with a 7×7×7 mesh of k-points."}, "known_errors": ["This sort missed our check against the temperatures at which chlorosilanes and TiCl₄ begin to etch fluoride powders, which tests only an order. Over 17 cases, the energy of an atom's whole removal from one flat face in r²SCAN+rVV10 put 28 of 38 like pairs (74%) in the measured order, where the mark was 75% and chance gives 50%. Those cases rest on seven slabs, and no other ligand or sort of surface was tested.", "A search with twice the effort and another seed led DFT to a form of one of the changed surfaces over 0.1 eV lower in 11 of 46 repeated cases (by up to 1.33 eV). Those repeats were made without any deeper search. On halides, slabs with 1.5 to 2.1 times the atoms changed 12 cases' energies by 0.076 eV on average (2.1% of their mean size), and by at most 0.22. VASP, on the same structures and where it found the same total moments, changed 26 cases' energies by 0.035 eV on average (1.3% of their mean size), and by at most 0.18. A finer k-mesh changed 24 cases' energies by 0.007 eV on average (0.2% of their mean size), and by at most 0.08.", "With two or more ligands on the atom, one search alone can miss a far lower form. ", "Molecules and crystals passed our check of the changes between like cases, against measured or tabulated enthalpies, which include the vibrations that these energies lack. r²SCAN+rVV10's mean errors, with their shares of the enthalpies' mean size, were 0.17 eV (5%) for 19 sublimations of halides, 0.10 eV (9%) for 13 gaseous dimers and adducts, 0.31 eV (33%) for 9 gas reactions that each exchange two to four F for Cl (half of it from InF₃ alone) and 0.33 eV (35%) for 4 reactions that form gaseous acetylacetonates. In the first two groups its values mostly lie above the enthalpies. On r²SCAN+rVV10's structures the four shares were 4, 8, 50 and 52% in HSE06-D3(BJ); 11, 10, 39 and 46% in rev-vdW-DF2; 43, 42, 41 and 53% in RPBE; 4, 5, 35 and 24% in ωB97M-V.", "Energies are electronic ones, extrapolated to no smearing, with no zero-point, thermal or entropy terms and no spin–orbit coupling. They hold for this slab and coverage, and the slab's size wasn't varied for this case.", "These are differences between minima. No barrier was calculated, nor any decomposition of the ligands, and each gas is the one written molecule, though some would condense or form larger ones."], "doubts": ["Some of these results are doubtful; see the notes after them."], "values": [{"quantity": "energy to take up the last ligand from its acid", "definition": "[the starting surface] + CF₃COOH → [the surface with 1 CF₃COO on its Ag atom and 1 Cl fewer] + HCl", "eV": {"r²SCAN+rVV10": 0.45, "HSE06-D3(BJ)": 0.87, "rev-vdW-DF2": 0.52, "RPBE": 1.12, "ωB97M-V": 0.82}, "agreement": "The 4 methods with dispersion agree on the sign, and span 0.42 eV, or 93% of r²SCAN+rVV10's value. RPBE, without dispersion, has the same sign as r²SCAN+rVV10."}, {"quantity": "energy for the atom to leave with its ligands", "definition": "[the surface with 1 CF₃COO on its Ag atom and 1 Cl fewer] → [the surface without its Ag atom and 1 Cl] + Ag(CF₃COO)", "eV": {"r²SCAN+rVV10": 3.04, "HSE06-D3(BJ)": 2.55, "rev-vdW-DF2": 2.32, "RPBE": 0.36, "ωB97M-V": 2.73}, "agreement": "The 4 methods with dispersion agree on the sign, and span 0.72 eV, or 24% of r²SCAN+rVV10's value. RPBE, without dispersion, has the same sign as r²SCAN+rVV10."}, {"quantity": "energy for the atom to leave as its plain halide", "definition": "[the starting surface] → [the surface without its Ag atom and 1 Cl] + AgCl", "eV": {"r²SCAN+rVV10": 3.09, "HSE06-D3(BJ)": 2.92, "rev-vdW-DF2": 2.4, "RPBE": 0.99, "ωB97M-V": 3.15}, "agreement": "The 4 methods with dispersion agree on the sign, and span 0.75 eV, or 24% of r²SCAN+rVV10's value. RPBE, without dispersion, has the same sign as r²SCAN+rVV10."}, {"quantity": "energy of the whole removal from this site", "definition": "[the starting surface] + CF₃COOH → [the surface without its Ag atom and 1 Cl] + Ag(CF₃COO) + HCl", "eV": {"r²SCAN+rVV10": 3.49, "HSE06-D3(BJ)": 3.42, "rev-vdW-DF2": 2.84, "RPBE": 1.48, "ωB97M-V": 3.55}, "agreement": "The 4 methods with dispersion agree on the sign, and span 0.71 eV, or 20% of r²SCAN+rVV10's value. RPBE, without dispersion, has the same sign as r²SCAN+rVV10."}, {"quantity": "energy of the whole removal from the bulk crystal", "definition": "[one Ag atom's share of the bulk crystal] + CF₃COOH → Ag(CF₃COO) + HCl", "eV": {"r²SCAN+rVV10": 2.94, "HSE06-D3(BJ)": 2.95, "rev-vdW-DF2": 2.51, "RPBE": 1.55, "ωB97M-V": 2.77}, "agreement": "The 4 methods with dispersion agree on the sign, and span 0.44 eV, or 15% of r²SCAN+rVV10's value. RPBE, without dispersion, has the same sign as r²SCAN+rVV10."}], "states": {"about": "All of these are r²SCAN+rVV10's, unless a key names another method. An atom's number is its place in the cell, and a bonded neighbour is any atom within about 1.3 times the sum of the covalent radii. A slab's gap and edges are those of the whole thin slab at its k-points, surface states and underside included, so they aren't the material's own. Where a molecule has no bound empty level, its LUMO is a state of its box. The dipole is the whole cell's, and is positive where its positive end is on top. Numbers differ from state to state. Positions are those of the reacting atom, its ligands and their bonded neighbours, or of the atoms around a vacancy, with the vacuum along +z.", "each": [{"state": "the starting surface", "formula": "Ag₄₈Cl₄₈", "bonded_neighbours_Å": {"Ag46": "Cl79 2.55, Cl84 2.58, Cl71 2.71, Cl83 2.85"}, "bonds_that_tie_it_to_the_surface_Å": {"Ag46": [2.55, 2.58, 2.71, 2.85]}, "bader_charges_e": {"Ag46": 0.59}, "gap_eV": {"r²SCAN+rVV10": 1.77, "HSE06-D3(BJ)": 2.72}, "band_edges_from_the_vacuum_eV": {"r²SCAN+rVV10": {"highest_filled": -6.19, "lowest_empty": -4.42}, "HSE06-D3(BJ)": {"highest_filled": -6.84, "lowest_empty": -4.13}}, "dipole_e_Å": -0.01, "positions_Å": "Ag46 6.80 3.59 14.07; Cl71 6.50 4.35 11.48; Cl79 9.25 3.05 14.49; Cl83 6.01 0.88 14.49; Cl84 4.42 4.50 14.48"}, {"state": "the surface with 1 CF₃COO on its Ag atom and 1 Cl fewer", "formula": "Ag₄₈C₂O₂Cl₄₇F₃", "other_starts_relaxed_by_dft_lie_higher_by_eV": [0.04, 0.04], "bonded_neighbours_Å": {"Ag46": "Cl80 2.51, Cl83 2.64, Cl70 2.66"}, "bonds_that_tie_it_to_the_surface_Å": {"Ag46": [2.51, 2.64, 2.66]}, "ligands'_bonds_to_metal_atoms_Å": ["CF₃COO: O96–Ag24 2.36, O96–Ag46 2.44, O102–Ag43 2.33"], "rise_from_its_starting_place_Å": -0.04, "bader_charges_e": {"Ag46": 0.6, "O96": -1.24, "O102": -1.25, "sum over the ligands": -0.79}, "gap_eV": {"r²SCAN+rVV10": 1.78, "HSE06-D3(BJ)": 2.72}, "band_edges_from_the_vacuum_eV": {"r²SCAN+rVV10": {"highest_filled": -6.4, "lowest_empty": -4.62}, "HSE06-D3(BJ)": {"highest_filled": -7.08, "lowest_empty": -4.36}}, "dipole_e_Å": -0.23, "positions_Å": "Ag24 9.20 3.74 11.71; Ag43 9.07 0.00 13.89; Ag46 6.69 5.32 14.03; Cl70 6.43 4.37 11.56; Cl80 8.09 7.03 15.23; Cl83 4.20 4.55 14.47; O96 8.74 4.00 14.01; C97 9.06 3.06 14.77; C98 8.53 3.16 16.22; F99 8.48 1.97 16.83; F100 7.30 3.70 16.27; F101 9.35 3.96 16.92; O102 9.83 2.11 14.52"}, {"state": "CF₃COOH", "formula": "C₂HO₂F₃", "bonded_neighbours_Å": {"H1": "O2 0.97"}, "bader_charges_e": {"H1": 0.61, "O8": -1.18}}, {"state": "HCl", "formula": "HCl", "bonded_neighbours_Å": {"H1": "Cl2 1.28"}, "bader_charges_e": {"H1": 0.29, "Cl2": -0.29}}, {"state": "the surface without its Ag atom and 1 Cl", "formula": "Ag₄₇Cl₄₇", "other_starts_relaxed_by_dft_lie_higher_by_eV": [0.01, 0.16], "bonded_neighbours_Å": {"Cl69": "Ag24 2.60, Ag30 2.71, Ag34 2.71, Ag33 2.76, Ag32 2.86", "Cl82": "Ag39 2.48, Ag46 2.49, Ag34 2.65", "Ag34": "Cl82 2.65, Cl69 2.71, Cl58 2.76, Cl66 2.82, Cl67 2.84, Cl52 2.86", "Cl81": "Ag45 2.51, Ag33 2.61, Ag38 2.66", "Ag24": "Cl69 2.60, Cl77 2.65, Cl54 2.75, Cl60 2.76, Cl58 2.77", "Ag41": "Cl79 2.47, Cl74 2.50, Cl54 2.70", "Ag33": "Cl81 2.61, Cl68 2.69, Cl69 2.76, Cl66 2.79, Cl62 2.82", "Ag46": "Cl82 2.49, Cl72 2.54, Cl66 2.76"}, "gap_eV": {"r²SCAN+rVV10": 1.71, "HSE06-D3(BJ)": 2.66}, "dipole_e_Å": -0.06, "positions_Å": "Ag24 9.19 3.85 11.72; Ag33 3.93 4.81 11.72; Ag34 5.93 1.69 11.89; Ag41 9.21 6.26 14.03; Ag46 3.26 1.93 14.31; Cl69 6.64 4.30 11.65; Cl81 3.79 4.83 14.33; Cl82 5.59 1.06 14.45"}, {"state": "Ag(CF₃COO)", "formula": "AgC₂O₂F₃", "bonded_neighbours_Å": {"Ag1": "O8 2.30, O2 2.31, C3 2.57"}, "bader_charges_e": {"Ag1": 0.69, "O2": -1.19, "O8": -1.19}, "homo_lumo_gap_eV": {"r²SCAN+rVV10": 2.78, "HSE06-D3(BJ)": 3.87}, "positions_Å": "Ag1 6.22 6.57 8.36; O2 8.31 6.65 7.39; C3 8.52 7.68 8.06; C4 9.88 8.40 7.86; F5 9.71 9.42 7.00; F6 10.80 7.58 7.35; F7 10.35 8.90 9.00; O8 7.73 8.23 8.87"}, {"state": "AgCl", "formula": "AgCl", "bonded_neighbours_Å": {"Ag1": "Cl2 2.28"}, "bader_charges_e": {"Ag1": 0.55, "Cl2": -0.55}}]}, "notes_on_the_results": {"doubts": ["As it relaxed in r²SCAN+rVV10, the slab sheared. Every Ag now has another at about 3.1 Å, against 3.9 in the crystal, so this may not be the real face."]}, "run_times": ["r²SCAN+rVV10 relaxation in our DFT code, with the learned potential PET-MAD choosing the steps, 11 runs (94 to 102 atoms): 35 to 151 s each on 16 vCPUs (AMD EPYC).", "r²SCAN+rVV10 single point in our DFT code, with a search for lower electronic states, 11 runs (94 to 102 atoms): 94 to 151 s each on 16 vCPUs (AMD EPYC).", "search for low forms with the learned potential PET-MAD and D3(BJ), 5 runs (94 to 102 atoms): 902 to 2,705 s each on 16 vCPUs (AMD EPYC, Intel Xeon).", "search for low forms with the learned potential PET-MAD and D3(BJ) (96 atoms): 1,474 s on 32 vCPUs (AMD EPYC).", "rev-vdW-DF2 single point in our DFT code, with a search for lower electronic states, 4 runs (94 to 102 atoms): 47 to 65 s each on 16 vCPUs (AMD EPYC).", "RPBE single point in our DFT code, with a search for lower electronic states, 4 runs (94 to 102 atoms): 36 to 62 s each on 16 vCPUs (AMD EPYC).", "HSE06-D3(BJ) single point in our DFT code, with a search for lower electronic states, 4 runs (94 to 102 atoms): 20 to 34 s each on one H200.", "ωB97M-V single point in our DFT code, with a search for lower electronic states, 3 runs (94 to 96 atoms): 50 to 63 s each on one H200.", "ωB97M-V single point in our DFT code, with a search for lower electronic states (102 atoms): 68 s on one H100.", "search for a molecule's low forms with the learned potential OrbMol-v2, 4 runs (2 to 8 atoms): 9 to 32 s each on 8 vCPUs (AMD EPYC, Intel Xeon).", "r²SCAN+rVV10 relaxation of a molecule in our DFT code, with the learned potential OrbMol-v2 choosing the steps, 4 runs (2 to 8 atoms): 13 to 23 s each on 16 vCPUs (AMD EPYC).", "r²SCAN+rVV10 single point of a molecule in our DFT code, with a search for lower electronic states, 4 runs (2 to 8 atoms): 37 to 61 s each on 8 vCPUs (AMD EPYC).", "rev-vdW-DF2 single point of a molecule in our DFT code, with a search for lower electronic states, 4 runs (2 to 8 atoms): 21 to 29 s each on 8 vCPUs (AMD EPYC).", "RPBE single point of a molecule in our DFT code, with a search for lower electronic states, 4 runs (2 to 8 atoms): 9 to 18 s each on 8 vCPUs (AMD EPYC).", "HSE06-D3(BJ) single point of a molecule in our DFT code, with a search for lower electronic states, 2 runs (8 atoms): 14 to 15 s each on one H200.", "ωB97M-V single point of a molecule in our DFT code, with a search for lower electronic states, 2 runs (8 atoms): 12 to 19 s each on one H200.", "HSE06-D3(BJ) single point of a molecule in our DFT code, with a search for lower electronic states, 2 runs (2 atoms): 17 to 25 s each on 8 vCPUs (AMD EPYC).", "ωB97M-V single point of a molecule in our DFT code, with a search for lower electronic states, 2 runs (2 atoms): 60 to 62 s each on 8 vCPUs (AMD EPYC).", "r²SCAN+rVV10 single point of the bulk crystal in our DFT code, with a search for lower electronic states (2 atoms): 4 s on 16 vCPUs (AMD EPYC).", "rev-vdW-DF2 single point of the bulk crystal in our DFT code, with a search for lower electronic states (2 atoms): 7 s on 16 vCPUs (AMD EPYC).", "RPBE single point of the bulk crystal in our DFT code, with a search for lower electronic states (2 atoms): 3 s on 16 vCPUs (AMD EPYC).", "HSE06-D3(BJ) single point of the bulk crystal in our DFT code, with a search for lower electronic states (2 atoms): 17 s on one H200.", "ωB97M-V single point of the bulk crystal in our DFT code, with a search for lower electronic states (2 atoms): 15 s on one H200."]}